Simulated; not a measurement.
{"formula": "SrBi2O4", "space_group": "C2/m", "property": "infrared spectrum", "method": {"name": "r²SCAN+rVV10, from the harmonic vibrations at Γ and the Born charges, with the response to a field in r²SCAN", "program": "dft", "known_error": "In our tests of r²SCAN on 200 measured infrared and Raman lines of 41 crystals, half of the frequencies were within 1.6% and nine in ten within 7%, soft ones worst, but no intensity was compared with a measurement."}, "notes": ["By symmetry, the optical modes are 14Ag + 7Bg, seen in Raman spectra alone; and 6Au + 12Bu, seen in infrared spectra alone.", "The lines are at their harmonic, transverse frequencies. Stability away from Γ wasn't calculated. Only some are described one by one, mostly the strongest. Intensities are areas, averaged over directions and for a mole of the formula as it's written. A relative one has the largest as 100, and is null where symmetry forbids the line. Brackets give the direction of the field that is absorbed. Only the main shares of the kinetic energy are given. A line with no motion named may still stretch bonds.", "The values leave out spin–orbit coupling.", "The remaining notes are on the crystal's structure and ground state.", "Without spin–orbit coupling, a wide gap in r²SCAN+rVV10 of an oxide of Bi is typically within about 10% of the measured edge of absorption.", "With spin–orbit coupling a gap in r²SCAN+rVV10 is usually too narrow, so it needn't be nearer the real one than the gap without."], "values": {"infrared_active_lines": 18, "strongest_line_cm-1": 215, "its_intensity_km_per_mol": 1644, "total_intensity_km_per_mol": 5554, "highest_polar_longitudinal_frequency_cm-1": 688, "lines": [{"frequency_cm-1": 36, "symmetry": "Ag", "relative_intensity": null, "raman_active": true, "kinetic_energy": "Bi 89%"}, {"frequency_cm-1": 215, "symmetry": "Au (∥ b)", "relative_intensity": 100, "raman_active": false, "kinetic_energy": "O 89%"}, {"frequency_cm-1": 222, "symmetry": "Bu (⊥ b)", "relative_intensity": 17, "raman_active": false, "kinetic_energy": "O 79%"}, {"frequency_cm-1": 250, "symmetry": "Bu (⊥ b)", "relative_intensity": 9, "raman_active": false, "kinetic_energy": "O 73%, Sr 15%"}, {"frequency_cm-1": 281, "symmetry": "Au (∥ b)", "relative_intensity": 68, "raman_active": false, "kinetic_energy": "O 97%", "motion": "stretches Bi–O"}, {"frequency_cm-1": 462, "symmetry": "Bu (⊥ b)", "relative_intensity": 40, "raman_active": false, "kinetic_energy": "O 95%", "motion": "stretches Bi–O"}, {"frequency_cm-1": 493, "symmetry": "Bu (⊥ b)", "relative_intensity": 17, "raman_active": false, "kinetic_energy": "O 98%", "motion": "stretches Bi–O"}, {"frequency_cm-1": 598, "symmetry": "Bu (⊥ b)", "relative_intensity": 49, "raman_active": false, "kinetic_energy": "O 95%", "motion": "stretches Bi–O"}, {"frequency_cm-1": 627, "symmetry": "Bu (⊥ b)", "relative_intensity": 13, "raman_active": false, "kinetic_energy": "O 94%", "motion": "stretches Bi–O"}, {"frequency_cm-1": 677, "symmetry": "Ag", "relative_intensity": null, "raman_active": true, "kinetic_energy": "O 94%", "motion": "stretches Bi–O"}], "all_absorbing_lines_cm-1": [68, 87, 93, 109, 128, 152, 178, 215, 222, 250, 281, 297, 350, 462, 493, 529, 598, 627], "their_relative_intensities": [0, 0, 0, 1, 6, 1, 3, 100, 17, 9, 68, 6, 9, 40, 17, 0, 49, 13]}, "structure": {"cell": {"a": 19.22, "b": 4.328, "c": 5.991, "beta": 93.55}, "sites": [["Sr", "4i", 0.2349, 0, 0.2605], ["Bi", "4i", 0.101, 0, 0.812], ["Bi", "4i", 0.4248, 0, 0.7258], ["O", "4i", 0.0914, 0, 0.1713], ["O", "4i", 0.2056, 0, 0.8501], ["O", "4i", 0.3268, 0, 0.5764], ["O", "4i", 0.4057, 0, 0.074]], "relaxed_in": "r²SCAN+rVV10", "starting_structure": "a calculated one from the Materials Project"}, "ground_state": {"method": "r²SCAN+rVV10", "program": "dft", "energy_above_hull_meV_per_atom": 0, "magnetic_order": "none"}, "notes_on_the_results": {"notes": ["The Born charges, as means over directions and each element's atoms, are 2.62 for Sr, 3.44 for Bi and −2.38 for O."]}, "run_times": {"this_property": ["r²SCAN+rVV10 finite-difference Γ-point phonons with their ground state (14 atoms, 36 k-points): 7.7 min on 16 vCPUs (AMD EPYC).", "r²SCAN DFPT permittivity and Born charges with their ground state (14 atoms, 36 k-points, 240-point k-mesh for the field's response in a reduced basis): 1.7 min on 16 vCPUs (AMD EPYC).", "Together these used 2.5 vCPU-hours."]}}